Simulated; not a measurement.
{"formula": "TaNbGaB", "space_group": "P-3m1", "property": "electric field gradients and quadrupole couplings", "method": {"name": "r²SCAN", "program": "dft", "known_error": "In our tests on 74 crystals, 83 quadrupole couplings of various elements lay typically 10% from the measured ones, and within 25% four times in five, though small ones can be far off."}, "notes": ["The gradients are for atoms at rest. Vzz is the tensor's principal value of largest size. A coupling is the size of eQVzz/h, for the isotope's tabulated quadrupole moment Q (Stone, IAEA, INDC(NDS)-0833, 2021). A site's number counts its element's sites in the structure's order.", "Spin–orbit coupling is left out, which can move the gradients at and beside Ta. In our tests it moved some heavy elements' by next to nothing, and Bi's in Bi₂Se₃ by over half."], "caution": "Some of these results are doubtful; see the notes after them.", "values": {"sites": {"Ta": {"Vzz_1e21_V_per_m2": 9.03, "asymmetry": 0.0, "isotope": "181Ta", "quadrupole_coupling_size_MHz": 692, "highest_NQR_line_MHz": 148}, "Nb": {"Vzz_1e21_V_per_m2": 3.84, "asymmetry": 0.0, "isotope": "93Nb", "quadrupole_coupling_size_MHz": 29.7, "highest_NQR_line_MHz": 4.95}, "Ga": {"Vzz_1e21_V_per_m2": -13.6, "asymmetry": 0.0, "Vzz_axis": "along c", "isotope": "69Ga", "quadrupole_coupling_size_MHz": 56.1, "highest_NQR_line_MHz": 28.0}, "B1": {"Vzz_1e21_V_per_m2": 0.07, "asymmetry": 0.0, "isotope": "11B", "quadrupole_coupling_size_MHz": 0.069, "highest_NQR_line_MHz": 0.035}, "B2": {"Vzz_1e21_V_per_m2": 0.01}}}, "structure": {"cell": {"a": 3.195, "c": 13.562}, "sites": [["Ta", "2d", "1/3", "2/3", 0.0918], ["Nb", "2d", "1/3", "2/3", 0.4068], ["Ga", "2d", "1/3", "2/3", 0.7507], ["B", "1a", 0, 0, 0], ["B", "1b", 0, 0, 0.5]], "relaxed_in": "r²SCAN", "starting_structure": "a calculated one from the Open Quantum Materials Database"}, "ground_state": {"method": "r²SCAN", "program": "dft", "energy_above_hull_meV_per_atom": 116, "magnetic_order": "none"}, "notes_on_the_results": {"notes": ["By Löwdin's projections, Ga's p orbital along the axis of Vzz holds 0.97 electrons, and the two across it 0.65 each on average. These counts move charge from anions to cations, so they compare only between sites with like neighbours, and to about 0.03 electron. In our tests such counts followed large changes of a gradient, but not always those of about 10%.", "At Ta, Nb, B1 and B2, a coarser mesh of k-points may change the gradient by up to a quarter, or by 0.04 × 10²¹ V/m² where it is small.", "At B2 the asymmetry comes out as 0.00, and 11B's coupling and highest NQR line as 0.011 and 0.005 MHz. Only Vzz is given as a value, and it shows only that the gradient is near zero, since in a metal so small a one may be mostly the k-mesh's noise."]}, "run_times": {"this_property": ["r²SCAN single point with electric field gradients, 2 runs (8 atoms): 15 s (2,000 k-points) and 22 s (3,528 k-points) on 16 vCPUs.", "r²SCAN single point (8 atoms, 972 k-points): 26 s on 4 vCPUs (Intel Xeon).", "Together these used 12 vCPU-minutes."]}}